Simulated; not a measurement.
{"material": "amorphous SiO₂/largely crystalline HfO₂ with an oxide layer of 75% B and 25% Sn", "family": "dipole layers between amorphous silica and largely crystalline hafnia", "design": {"dopant": "Sn", "codopant": "B", "share": 75}, "added_cations_1e14_per_cm2": {"B": 5.44, "Sn": 1.81}, "method": "Learned potentials made this structure. NEP89 quenched the two films, and PET-MAD relaxed them, and then, with every mass set to 25 u, melted the middle of the stack at 5000 K, held it at 3200 K for 4.5 ps, cooled it to 1400 K in 9 ps and then to 100 K, and relaxed it. r²SCAN at 500 eV (PAW, Γ point, dipole correction) then relaxed it for up to 12 steps, towards 0.12 eV/Å. Atoms tagged 0 stayed where the potentials put them, and those tagged 2 moved as one body. The undoped stacks' and crystalline oxides' values were calculated beforehand in the DFT code, with the same PAW files. A threshold shift is the vacuum step of a blank, which is the same stack with a layer of HfO₂, less this stack's.", "check_against_measurements": "This method missed its check: for six elements, differences between mean shifts were 0.32 V off, where 0.25 was allowed and predicting no change gives 0.44. That supports a large change's direction, and not its size. The other quantities are unchecked. No measured shift was compared for B. No measured shift was compared for Sn.", "limits": "There is no silicon channel, gate metal or fixed charge, and the layer was put at the interface by hand. The potentials have no explicit long-range electrostatics. PET-MAD's energies favour large dipoles more than r²SCAN's do, so it probably exaggerates differences between layers. The slab's free faces can set its gap. The melt's height is fixed by an assumed volume for each oxide, which the added thickness mostly repeats.", "note": "This is one small glass. Its step scatters from glass to glass by 0.6 to 1.2 V, depending on the layer, so only the mean of many is a prediction. A state's shares are as the DFT code divides it among the atoms, and another division would give other shares.", "zero_of_the_shifts": "The blank only adds HfO₂ to HfO₂, which should shift nothing, yet its vacuum step lies 0.26 ± 0.05 V from that of the stack with no layer, for an unknown cause. So the zero of these shifts is unsure by about that much, and those from the blank were mostly more negative than the measured ones. This layer's mean shift is negative from the blank and positive from the stack with no layer, so the calculation doesn't show which way it moves a threshold.", "threshold_shift_of_all_cells_V": {"mean": -0.013, "standard_error": 0.08, "cells": 111, "mean_from_the_stack_with_no_layer": 0.24}, "r2SCAN": {"vacuum_step_hafnia_less_silica_eV": -0.786, "slab_gap_eV": 3.458, "highest_filled_state_shares": {"Si": 0.0, "O": 0.96, "Hf": 0.04, "B": 0.0, "Sn": 0.0}, "lowest_empty_state_shares": {"Si": 0.03, "O": 0.56, "Hf": 0.05, "B": 0.01, "Sn": 0.35}, "threshold_shift_V": -0.587, "largest_force_left_eV_per_angstrom": 0.091, "dopants": {"B": {"effective_coordination_number": 2.96, "oxygen_bond_angstrom": 1.372, "share_of_its_oxygens_on_Si": 0.33, "share_of_its_oxygens_on_Hf": 0.67}, "Sn": {"effective_coordination_number": 4.64, "oxygen_bond_angstrom": 2.006, "share_of_its_oxygens_on_Si": 0.3, "share_of_its_oxygens_on_Hf": 0.7}}, "Si_O_Si_bridges": 44, "oxygens_on_one_Si": 8, "O_O_bonds": 0}, "structure_from_the_learned_potentials": {"cell_angstrom": [10.5, 10.5, 29.0], "elements": "Si Si Si O Si O Si O O O O Si Si Si Si O O Si O Si Si O O Si O Si O O Si O O Si O Si O Si Si O Si Si Si O O O O O O O O Si O O O O Si O O O O O O O O O O O O O O O O O O Hf Hf O O O O O O O O O Hf O O O O O O O O Hf O O O Hf O Hf O O Hf O Hf Hf Hf O O O Hf O O Hf Hf O O Hf O O Hf Hf O O O Hf Hf O O Hf Hf O Hf O O O O Hf Hf O O Hf O O O O O O B O Sn O O B B O B O O O O B B O Sn", "tags": "101111000111011101011101101001101000010001110000010101001001000001010111211112112111222122212111221211221122222222112222112121111211212112121221111111111111111111111", "positions_angstrom": [[3.089, 7.138, 11.275], [4.583, 10.281, 6.316], [5.63, 5.931, 11.348], [0.685, 1.703, 10.812], [9.369, 8.746, 12.344], [8.247, 4.106, 10.304], [7.96, 3.932, 8.702], [3.571, 0.845, 5.558], [2.392, 4.998, 7.82], [2.34, 0.073, 12.173], [5.913, 6.694, 9.936], [6.989, 7.474, 13.561], [2.43, 1.911, 6.075], [3.731, 0.811, 12.673], [4.367, 3.102, 10.62], [2.896, 0.581, 9.868], [4.439, 0.126, 7.919], [1.386, 3.078, 11.371], [9.932, 1.533, 7.574], [9.153, 3.862, 11.628], [9.737, 1.094, 11.251], [4.349, 6.584, 12.088], [4.771, 2.489, 9.096], [2.206, 9.876, 10.649], [5.313, 4.342, 11.05], [3.667, 1.329, 8.72], [3.086, 6.223, 9.939], [2.744, 3.464, 5.647], [8.448, 7.494, 6.873], [7.83, 8.65, 12.817], [4.722, 10.088, 12.966], [3.612, 7.319, 6.603], [1.712, 2.897, 12.941], [7.721, 10.218, 6.134], [0.664, 5.128, 5.954], [2.115, 6.365, 8.651], [6.062, 6.389, 8.341], [8.988, 2.286, 12.034], [2.249, 4.91, 6.195], [8.604, 1.15, 8.428], [9.87, 1.815, 5.97], [2.755, 3.456, 10.592], [0.852, 9.292, 9.88], [9.456, 7.957, 10.904], [9.361, 3.34, 5.633], [0.924, 1.578, 5.506], [7.606, 2.42, 8.243], [9.434, 7.773, 8.15], [8.337, 8.736, 5.832], [10.327, 7.978, 9.531], [4.711, 6.505, 7.481], [4.476, 1.879, 11.702], [7.852, 10.403, 7.747], [9.822, 10.292, 12.162], [9.651, 4.77, 6.376], [9.295, 4.494, 7.949], [0.708, 6.634, 9.385], [6.132, 10.405, 5.789], [3.072, 6.178, 5.547], [8.734, 4.618, 12.973], [4.128, 8.732, 6.017], [7.008, 7.414, 7.566], [8.808, 6.131, 6.042], [6.715, 4.896, 8.331], [2.352, 7.602, 7.612], [7.592, 0.619, 18.45], [8.712, 0.802, 5.391], [3.243, 8.646, 10.718], [2.51, 1.845, 7.702], [8.903, 0.725, 9.93], [6.751, 6.302, 12.455], [0.213, 4.191, 11.249], [8.559, 1.607, 23.536], [8.632, 7.009, 19.125], [5.914, 10.376, 19.435], [7.726, 6.841, 14.862], [3.387, 1.685, 14.072], [8.529, 3.358, 21.581], [2.099, 7.748, 15.937], [6.914, 6.181, 19.369], [0.874, 8.593, 23.609], [0.145, 0.702, 17.88], [0.749, 3.746, 17.274], [7.722, 8.864, 19.341], [4.683, 5.095, 22.066], [8.562, 8.6, 23.545], [8.526, 10.346, 21.589], [8.844, 0.923, 15.7], [5.803, 3.349, 21.769], [3.313, 1.6, 23.548], [8.532, 6.857, 21.58], [8.842, 3.231, 17.777], [0.559, 6.852, 21.78], [10.427, 3.431, 19.158], [0.386, 6.658, 18.01], [0.833, 5.589, 14.92], [3.314, 8.59, 23.536], [7.273, 6.848, 23.162], [1.84, 4.649, 19.404], [9.939, 5.104, 22.067], [4.803, 1.563, 19.905], [9.087, 3.703, 15.198], [7.267, 3.353, 23.162], [3.28, 6.829, 21.588], [5.087, 6.74, 19.26], [9.242, 10.323, 19.386], [9.939, 8.598, 22.078], [3.273, 10.352, 21.591], [3.274, 3.34, 21.582], [3.312, 5.086, 23.542], [9.939, 1.601, 22.074], [0.872, 1.601, 23.604], [0.869, 5.101, 23.6], [7.27, 10.35, 23.17], [1.361, 6.594, 19.711], [5.142, 10.174, 17.608], [0.551, 3.351, 21.783], [2.024, 10.347, 23.179], [6.123, 8.596, 23.593], [0.552, 10.348, 21.796], [3.448, 3.144, 19.33], [7.224, 3.807, 16.518], [6.118, 5.1, 23.591], [5.679, 8.278, 14.11], [8.559, 5.108, 23.532], [3.252, 8.864, 17.254], [1.496, 5.552, 16.733], [3.725, 2.614, 17.467], [6.253, 2.063, 16.451], [2.022, 6.843, 23.172], [7.288, 0.106, 16.441], [10.18, 8.477, 19.905], [4.682, 1.6, 22.071], [1.693, 1.961, 19.189], [6.12, 1.606, 23.595], [9.725, 1.672, 20.034], [4.989, 8.65, 19.947], [4.69, 8.594, 22.069], [10.138, 2.297, 16.223], [5.798, 10.35, 21.785], [4.839, 7.172, 17.228], [2.023, 3.347, 23.17], [5.805, 6.845, 21.771], [9.874, 5.287, 19.935], [7.831, 8.736, 16.311], [4.464, 4.936, 19.867], [5.816, 0.024, 14.984], [2.882, 7.387, 18.802], [8.252, 4.168, 14.176], [1.279, 2.078, 15.123], [4.373, 1.244, 16.215], [2.266, 10.215, 18.39], [5.741, 5.005, 16.999], [2.067, 2.241, 14.075], [1.431, 0.771, 18.486], [6.959, 4.166, 14.56], [7.963, 7.386, 16.122], [1.844, 7.074, 12.287], [3.454, 5.355, 16.468], [3.225, 10.207, 15.813], [8.33, 6.57, 17.138], [4.672, 5.827, 16.793], [5.413, 9.616, 14.036], [10.201, 8.212, 13.611], [1.309, 7.306, 14.149]]}, "structure_after_r2SCAN": {"cell_angstrom": [10.5, 10.5, 29.0], "elements": "Si Si Si O Si O Si O O O O Si Si Si Si O O Si O Si Si O O Si O Si O O Si O O Si O Si O Si Si O Si Si Si O O O O O O O O Si O O O O Si O O O O O O O O O O O O O O O O O O Hf Hf O O O O O O O O O Hf O O O O O O O O Hf O O O Hf O Hf O O Hf O Hf Hf Hf O O O Hf O O Hf Hf O O Hf O O Hf Hf O O O Hf Hf O O Hf Hf O Hf O O O O Hf Hf O O Hf O O O O O O B O Sn O O B B O B O O O O B B O Sn", "tags": "101111000111011101011101101001101000010001110000010101001001000001010111211112112111222122212111221211221122222222112222112121111211212112121221111111111111111111111", "positions_angstrom": [[3.041, 7.047, 11.277], [4.583, 10.281, 6.316], [5.582, 5.889, 11.291], [0.675, 1.667, 10.844], [9.339, 8.686, 12.316], [8.262, 4.053, 10.304], [7.96, 3.932, 8.702], [3.571, 0.845, 5.558], [2.392, 4.998, 7.82], [2.309, 0.022, 12.131], [5.858, 6.701, 9.91], [6.98, 7.357, 13.428], [2.43, 1.911, 6.075], [3.733, 0.7, 12.6], [4.328, 3.074, 10.617], [2.904, 0.526, 9.842], [4.439, 0.126, 7.919], [1.374, 3.037, 11.413], [9.932, 1.533, 7.574], [9.102, 3.777, 11.667], [9.731, 1.035, 11.255], [4.322, 6.524, 12.075], [4.771, 2.489, 9.096], [2.177, 9.834, 10.616], [5.284, 4.304, 11.016], [3.667, 1.329, 8.72], [3.091, 6.17, 9.919], [2.744, 3.464, 5.647], [8.448, 7.494, 6.873], [7.791, 8.598, 12.759], [4.73, 9.953, 12.772], [3.612, 7.319, 6.603], [1.847, 2.822, 12.942], [7.721, 10.218, 6.134], [0.664, 5.128, 5.954], [2.115, 6.365, 8.651], [6.062, 6.389, 8.341], [8.956, 2.197, 12.046], [2.249, 4.91, 6.195], [8.604, 1.15, 8.428], [9.87, 1.815, 5.97], [2.715, 3.42, 10.577], [0.819, 9.291, 9.837], [9.439, 7.911, 10.877], [9.361, 3.34, 5.633], [0.924, 1.578, 5.506], [7.606, 2.42, 8.243], [9.434, 7.773, 8.15], [8.337, 8.736, 5.832], [10.32, 7.964, 9.52], [4.711, 6.505, 7.481], [4.447, 1.844, 11.694], [7.852, 10.403, 7.747], [9.819, 10.22, 12.146], [9.651, 4.77, 6.376], [9.295, 4.494, 7.949], [0.71, 6.626, 9.386], [6.132, 10.405, 5.789], [3.072, 6.178, 5.547], [8.564, 4.472, 13.0], [4.128, 8.732, 6.017], [7.008, 7.414, 7.566], [8.808, 6.131, 6.042], [6.715, 4.896, 8.331], [2.352, 7.602, 7.612], [7.484, 0.042, 18.32], [8.712, 0.802, 5.391], [3.149, 8.56, 10.731], [2.51, 1.845, 7.702], [8.916, 0.7, 9.915], [6.776, 6.212, 12.308], [0.178, 4.134, 11.376], [8.41, 0.963, 23.307], [8.584, 6.4, 18.923], [5.803, 9.697, 19.246], [7.726, 6.651, 14.667], [3.385, 1.447, 14.07], [8.38, 2.714, 21.353], [1.923, 7.338, 15.827], [6.924, 5.42, 19.159], [0.726, 7.949, 23.381], [0.03, 0.191, 17.638], [0.652, 3.29, 17.083], [7.591, 8.225, 19.152], [4.534, 4.452, 21.837], [8.414, 7.956, 23.317], [8.377, 9.703, 21.361], [8.759, 0.482, 15.463], [5.654, 2.705, 21.541], [3.164, 0.956, 23.319], [8.383, 6.214, 21.352], [8.741, 2.727, 17.641], [0.41, 6.208, 21.552], [10.358, 2.832, 18.979], [0.177, 6.073, 17.871], [0.598, 5.248, 14.796], [3.166, 7.947, 23.307], [7.124, 6.205, 22.933], [1.735, 4.035, 19.277], [9.79, 4.46, 21.838], [4.662, 0.927, 19.692], [8.894, 3.291, 15.093], [7.119, 2.709, 22.933], [3.131, 6.185, 21.359], [5.12, 5.993, 18.886], [9.132, 9.712, 19.176], [9.79, 7.955, 21.85], [3.125, 9.708, 21.362], [3.126, 2.696, 21.353], [3.164, 4.443, 23.313], [9.791, 0.957, 21.845], [0.723, 0.958, 23.376], [0.721, 4.457, 23.371], [7.122, 9.707, 22.941], [1.28, 5.964, 19.534], [5.059, 9.699, 17.407], [0.402, 2.707, 21.555], [1.875, 9.703, 22.951], [5.975, 7.953, 23.365], [0.404, 9.704, 21.567], [3.358, 2.535, 19.157], [7.108, 3.498, 16.545], [5.969, 4.456, 23.362], [5.627, 8.093, 13.944], [8.411, 4.464, 23.304], [3.192, 8.366, 17.064], [1.409, 5.124, 16.56], [3.568, 2.132, 17.253], [6.182, 1.734, 16.405], [1.874, 6.199, 22.944], [7.221, -0.242, 16.3], [10.061, 7.876, 19.7], [4.534, 0.957, 21.843], [1.587, 1.392, 18.973], [5.972, 0.962, 23.366], [9.634, 1.039, 19.817], [4.85, 7.945, 19.624], [4.542, 7.951, 21.84], [10.009, 1.881, 16.014], [5.649, 9.706, 21.557], [4.715, 6.767, 16.871], [1.874, 2.703, 22.942], [5.656, 6.201, 21.542], [9.776, 4.666, 19.736], [7.774, 8.374, 16.277], [4.374, 4.316, 19.654], [5.758, -0.197, 14.828], [2.724, 6.596, 18.392], [8.08, 3.956, 14.177], [1.142, 1.674, 14.9], [4.298, 0.787, 16.061], [2.122, 9.647, 18.198], [5.458, 4.612, 17.061], [2.053, 2.001, 14.007], [1.302, 0.22, 18.259], [6.807, 4.043, 14.636], [7.868, 7.041, 15.982], [1.777, 6.864, 12.243], [3.342, 4.939, 15.994], [3.2, 9.706, 15.608], [8.109, 6.082, 16.919], [4.485, 5.429, 16.488], [5.36, 9.422, 13.852], [10.159, 8.1, 13.562], [1.12, 6.97, 14.065]]}, "run_times": ["melt and quench of 2 cells with the learned potential PET-MAD, 64 runs (165 atoms): 3,891 to 7,274 s each on 4 vCPUs (AMD EPYC).", "r²SCAN relaxation, 127 runs (165 atoms): 132 to 909 s each on 16 vCPUs (AMD EPYC, Intel Xeon).", "HSE06 single point, 4 runs (165 atoms): 714 to 772 s each on 16 vCPUs (Intel Xeon)."]}